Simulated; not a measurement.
{"formula": "MoCr2", "space_group": "Fd-3m", "property": "optical response and colour of a metal", "method": {"name": "r²SCAN", "program": "dft", "known_error": "In our tests on 21 metals, its reflectance near 633 nm missed the measured one by 4 percentage points in the median, but by 19 to 28 in copper, TiN and AuAl₂, and in an earlier test by 38 in VN."}, "notes": ["The spectrum is that of independent particles, without local fields or spin–orbit coupling. The free electrons' damping isn't calculated, but taken as 0.1 eV. The transitions between bands are smeared by 0.1 eV, and their lifetimes, which would smooth peaks and dips, are left out.", "A reflectance is a flat surface's at normal incidence, and the colour is that of its mirror reflection in daylight. They and ε are means over polarisations. The film is free-standing and has that mean ε, and the sunlight is AM1.5G. The sphere is far smaller than the wavelength, and a value for a range is a mean over photon energy.", "The lowest plasmon is taken as the first energy at which ε₁ rises through zero with an ε₂ under 2, or under 5 if that zero is sharp. The strongest peak of energy loss can lie far higher. Over 8 eV ε₁ often grazes zero, so the plasmon can be many eV wide, and another zero could have counted. Its energy hasn't been tested against measurement."], "values": {"unscreened_plasma_energy_of_free_electrons_eV": 3.51, "lowest_plasmon_eV": 10.88, "interband_onset_eV": null, "reflectance_percent": {"450 nm": 60, "550 nm": 62, "633 nm": 64, "650 nm": 63}, "permittivity_at_633_nm": {"ε1": 5.1, "ε2": 44}, "interband_ε2": {"0.5 eV": 99, "0.75 eV": 53, "1 eV": 42, "1.25 eV": 43, "1.5 eV": 44, "2 eV": 42, "3 eV": 25, "5 eV": 11}, "colour_CIELAB": {"L*": 83, "a*": 1, "b*": 2, "C*": 2}, "sunlight_absorbed_by_an_opaque_piece_percent": 37, "daylight_through_a_10_nm_film_percent": 11, "absorption_of_a_small_sphere_in_water_um2_per_um3": {"400 to 700 nm": 8.0, "700 to 1350 nm": 3.0}, "mean_interband_ε2_from_800_to_2500_nm": 51}, "structure": {"origin_choice": 2, "cell": {"a": 6.769}, "sites": [["Mo", "8a", 0.125, 0.125, 0.125], ["Cr", "16d", 0.5, 0.5, 0.5]], "relaxed_in": "r²SCAN", "starting_structure": "a calculated one from the Open Quantum Materials Database"}, "ground_state": {"method": "r²SCAN", "program": "dft", "energy_above_hull_meV_per_atom": 305, "magnetic_order": "none"}, "notes_on_the_results": {"notes": ["The mean ε₁ first rises through zero at 0.89 eV, but with an ε₂ of 45 that is too damped to count as a plasmon. The lowest zero that is sharp, or has little loss, is the plasmon at 10.88 eV.", "Up to 8 eV, the mean ε₂ of the transitions between bands has a local peak of 35 at 4.2 eV. It is already over 1 at 0.3 eV, the lowest energy that is looked at, so no onset is given. A clear window, in which it stays under 1 just above the plasmon, is looked for only where the plasmon lies under 5 eV.", "Between 0.5 and 5 eV, a small sphere of it in water absorbs with its most prominent peak at 3.36 eV, where its cross-section for each volume is 15 μm² per μm³ and ε is 1.1 + 23i. By 5 eV that cross-section has risen further, to 22. The sphere's plasmon needs ε₁ near −3.5 and a small ε₂."]}, "run_times": {"this_property": ["r²SCAN single point with independent-particle optics (6 atoms, 9×9×9 k-mesh, 99 bands, k·p interpolation between the k-points): 25 s on 4 vCPUs (AMD EPYC)."]}}